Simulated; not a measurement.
{"formula": "V2WAl", "space_group": "P4/mmm", "property": "optical response and colour of a metal", "method": {"name": "r²SCAN", "program": "dft", "known_error": "In our tests on 21 metals, its reflectance near 633 nm missed the measured one by 4 percentage points in the median, but by 19 to 28 in copper, TiN and AuAl₂, and in an earlier test by 38 in VN."}, "notes": ["The spectrum is that of independent particles, without local fields or spin–orbit coupling. The free electrons' damping isn't calculated, but taken as 0.1 eV. The transitions between bands are smeared by 0.1 eV, and their lifetimes, which would smooth peaks and dips, are left out.", "A reflectance is a flat surface's at normal incidence, and the colour is that of its mirror reflection in daylight. They and ε are means over polarisations. The film is free-standing and has that mean ε, and the sunlight is AM1.5G. The sphere is far smaller than the wavelength, and a value for a range is a mean over photon energy.", "These are the figures of the magnetic order that is given, and can change much with that order. The plasma energy and colour can be far off if the moments are false.", "The lowest plasmon is taken as the first energy at which ε₁ rises through zero with an ε₂ under 2, or under 5 if that zero is sharp. The strongest peak of energy loss can lie far higher. Over 8 eV ε₁ often grazes zero, so the plasmon can be many eV wide, and another zero could have counted. Its energy hasn't been tested against measurement.", "The remaining notes are on the crystal's structure and ground state.", "r²SCAN can give a metal moments that are too large, or that the real one lacks, and can choose the wrong order."], "structure": {"cell": {"a": 4.234, "c": 3.212}, "sites": [["V", "2e", 0, 0.5, 0.5], ["W", "1a", 0, 0, 0], ["Al", "1c", 0.5, 0.5, 0]], "relaxed_in": "r²SCAN", "starting_structure": "a calculated one from the Alexandria database"}, "values": {"unscreened_plasma_energy_of_free_electrons_eV": 3.54, "least_unscreened_plasma_energy_over_polarisations_eV": 3.29, "polarisation_of_plasmon_and_onset": "along c", "lowest_plasmon_eV": 20.12, "interband_onset_eV": null, "reflectance_percent": {"450 nm": 57, "550 nm": 55, "633 nm": 55, "650 nm": 55}, "permittivity_at_633_nm": {"ε1": 8.2, "ε2": 28}, "interband_ε2": {"0.5 eV": 49, "0.75 eV": 41, "1 eV": 38, "1.25 eV": 31, "1.5 eV": 27, "2 eV": 27, "3 eV": 23, "5 eV": 9.9}, "colour_CIELAB": {"L*": 79, "a*": 0, "b*": -1, "C*": 1}, "sunlight_absorbed_by_an_opaque_piece_percent": 42, "daylight_through_a_10_nm_film_percent": 15, "width_of_hyperbolic_range_eV": 0.0, "absorption_of_a_small_sphere_in_water_um2_per_um3": {"400 to 700 nm": 9.6, "700 to 1350 nm": 4.1}, "mean_interband_ε2_from_800_to_2500_nm": 37}, "ground_state": {"method": "r²SCAN", "program": "dft", "energy_above_hull_meV_per_atom": 51, "magnetic_order": "antiferromagnetic"}, "notes_on_the_results": {"notes": ["The free electrons' plasma energy is 3.54 eV (3.3 across c and 4.0 along c). The plasmon is given for light polarised along c, where the crystal conducts best. That polarisation's ε₁ first rises through zero at 0.69 eV, but with an ε₂ of 50 that is too damped to count as a plasmon. The lowest zero that is sharp, or has little loss, is the plasmon at 20.12 eV.", "For light polarised along c, the ε₂ of the transitions between bands is already over 1 at 0.3 eV, the lowest energy that is looked at, so no onset is given. A clear window, in which it stays under 1 just above the plasmon, is looked for only where the plasmon lies under 5 eV.", "The absorption of a small sphere of it in water has no strong, clear peak between 0.5 and 5 eV, but rises to 53 μm² per μm³ by 5 eV. The sphere's plasmon needs ε₁ near −3.5 and a small ε₂.", "From 2.81 eV to 3.03 eV, ε₁ is negative for one polarisation and positive for another, and that is the widest of several such stretches. But to count as hyperbolic it has to be larger in size than ε₂ in both, and no such range is 0.05 eV wide. Within that stretch it comes nearest at 2.92 eV, where ε is 1.2 + 22i across c and −3.0 + 24i along c."]}, "run_times": {"this_property": ["r²SCAN single point with independent-particle optics (8 atoms, 1,792 k-points, 448-point k-mesh for the optics, 111 bands, k·p interpolation between the k-points, spin-polarised): 93 s on 16 vCPUs (Intel Xeon)."]}}